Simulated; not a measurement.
{"formula": "AgCu(SO4)2", "space_group": "C2/m", "property": "electronic permittivity and Born charges", "method": {"name": "HSE06 perturbation theory, with the ions held, on the structure from r²SCAN, in its magnetic order", "program": "dft", "known_error": "In our tests of HSE06 on 15 magnetic insulators, beside four in which it gave no value or didn't finish, the electronic permittivity was typically 6% from the measured one, and no crystal's mean error was much over 10%, except in two compounds of Eu, whose values were 20 and 51% too high, but no tested crystal had a moment on a 4d or 5d metal."}, "notes": ["HSE06, or a U, can also open a gap in a crystal that is really a metal, and an insulator's response then doesn't apply to it.", "The structure's stability wasn't tested in HSE06.", "The remaining notes are on the crystal's structure and ground state.", "r²SCAN binds monovalent Cu in oxides too weakly against divalent Cu and the metal, by about 0.1 eV for each Cu atom in our test against measurement. So it makes Cu₂O unstable against CuO and Cu, though the real one is stable.", "Without a U, r²SCAN can turn an insulating oxide or halide with moments into a metal.", "r²SCAN can give a metal moments that are too large, or that the real one lacks, and can choose the wrong order."], "caution": "Some of these results are doubtful; see the notes after them.", "structure": {"cell": {"a": 7.898, "b": 5.243, "c": 6.982, "beta": 89.49}, "sites": [["Ag", "2a", 0, 0, 0], ["Cu", "2c", 0, 0, 0.5], ["S", "4i", 0.3543, 0, 0.2763], ["O", "4i", 0.2399, 0, 0.4437], ["O", "4i", 0.27, 0, 0.0908], ["O", "8j", 0.0354, 0.2682, 0.7136]], "relaxed_in": "r²SCAN", "starting_structure": "a calculated one, made by putting other elements into a structure from the Materials Project or the Crystallography Open Database and relaxing it with the learned potential PET-OMat"}, "values": {"electronic_permittivity": null, "refractive_index": null, "principal_refractive_indices": null, "birefringence": null, "reflectance_below_the_gap": null, "electronic_polarisability_Å3_per_formula_unit": null, "electronic_permittivity_tensor": null, "born_charges_e": null}, "ground_state": {"method": "r²SCAN", "program": "dft", "energy_above_hull_meV_per_atom": 11, "magnetic_order": "antiferromagnetic", "kind_of_order_is_decided_in_this_method": false}, "notes_on_the_results": {"notes": ["The numbers that follow are only as calculated, and are too unsure to count as results. The response to a field didn't converge with the k-points of our usual mesh, and a run on a finer one gave no result. In HSE06 the least direct gap is under our limit of 0.3 eV, below which the response to a field may not be converged.", "Electronic permittivity ε∞, with the ions held: 5.33 along b, and from 3.74 to 8.86 in the plane of a and c, with a mean of 5.97. Well below the gap and above the vibrations, the mean gives a refractive index of 2.444, and the birefringence is 1.042.", "Born charges in e, as means over directions: Ag +2.52 (principal values +2.04, +2.15 and +3.37), Cu +2.52 (principal values +2.18, +2.24 and +3.15), S +4.86 (principal values +3.77, +4.57 and +6.25), O1 −1.69 (principal values −2.81, −1.37 and −0.90), O2 −1.80 (principal values −4.17, −0.79 and −0.45), O3 −1.94 (principal values −3.29, −1.62 and −0.92).", "The crystal has no gap in r²SCAN, and a separate run found one of 0.29 eV in HSE06.", "Where the gap without exact exchange is narrow or closed, as it is here, HSE06's electronic permittivity can be far off.", "The remaining notes are on the crystal's structure and ground state.", "The magnetic order is undecided, since the lowest states are too close to rank with confidence.", "A non-collinear magnetic order, of which none was calculated, is likely to be lower."]}, "run_times": {"this_property": ["HSE06 single point (24 atoms, 32 k-points, spin-polarised): 46 s on 16 vCPUs (AMD EPYC).", "HSE06 DFPT permittivity and Born charges with their ground state (24 atoms, 32 k-points, spin-polarised): 47 min on 32 vCPUs (AMD EPYC).", "PBEsol+U single point, 4 runs (24 atoms, spin-polarised): from 11 s (24 k-points, light settings) to 17 s (36 k-points) on 4 vCPUs (AMD EPYC), summing to 56 s.", "PBEsol+U single point (24 atoms, 320 k-points, spin-polarised): 23 s on 16 vCPUs (AMD EPYC).", "PBEsol+U search for the lowest filling of the orbitals, 2 runs (24 atoms, 12 k-points, spin-polarised, light settings): 13 to 53 s each on 4 vCPUs (AMD EPYC).", "PBEsol+U single point with band energies (24 atoms, 320 k-points, bands at 232 k-points, spin-polarised): 58 s on 16 vCPUs (AMD EPYC).", "HSE06 DFPT permittivity and Born charges with their ground state, unfinished (24 atoms, 128 k-points, spin-polarised): 14 h on 32 vCPUs (AMD EPYC).", "Together these used 484 vCPU-hours."]}}